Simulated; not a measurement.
{"series": "Ions by the loss of Cl from HfCl₄₋ₙ(NH2)ₙ, in the gas", "what_changes": "the number of Cl ligands that NH2 replaces, n", "about": "These values are gathered from the members' own records, and the series may have further members that aren't given here. A pair of members is compared in the methods that have both. The methods disagree on it if two put it in opposite orders, each by more than any stated margin, and it's otherwise too close to tell if one is within that margin. Signs are counted likewise. A percentage is null where the mean size is within the margin. Agreement between methods doesn't show that they're right.", "quantities": [{"quantity": "the threshold at 0 K of dissociative attachment, with the electron on what is lost, in eV", "methods_and_checks": ["A threshold is the least energy that an electron has to bring for the parts at rest, with no barrier or resonance calculated, and a negative one means that the step gives out energy. Single points in PySCF, in a triple-zeta basis with diffuse functions (quadruple zeta for CCSD(T)), on ωB97X-D3(BJ) structures, with a shared spin–orbit shift and, unless the value is vertical, zero-point energy. A member may never have been made. Each ion has the lowest form that any start reached. Other isomers weren't searched for, and may lie lower. Thresholds of attachment aren't checked against measurements."], "members": [{"member": "e⁻ + HfCl4 → HfCl3 + Cl⁻", "ωB97M-V": 1.64, "PBE0-D3(BJ)": 1.66, "r²SCAN-D4": 1.67, "B2GP-PLYP-D3(BJ)": 1.74, "CCSD(T)": 1.67}, {"member": "e⁻ + HfCl3(NH2) → HfCl2(NH2) + Cl⁻", "ωB97M-V": 1.7, "PBE0-D3(BJ)": 1.7, "r²SCAN-D4": 1.7, "B2GP-PLYP-D3(BJ)": 1.8, "CCSD(T)": 1.72}, {"member": "e⁻ + HfCl2(NH2)2 → HfCl(NH2)2 + Cl⁻", "ωB97M-V": 1.82, "PBE0-D3(BJ)": 1.79, "r²SCAN-D4": 1.79, "B2GP-PLYP-D3(BJ)": 1.9, "CCSD(T)": 1.82}, {"member": "e⁻ + HfCl(NH2)3 → Hf(NH2)3 + Cl⁻", "ωB97M-V": 1.97, "PBE0-D3(BJ)": 1.91, "r²SCAN-D4": 1.9, "B2GP-PLYP-D3(BJ)": 2.03, "CCSD(T)": 1.95}], "agreement": {"margin": 0.05, "all methods": {"on_each_member's_sign": {"agree": 4, "disagree": 0}, "on_each_pair's_order": {"agree": 5, "disagree": 0, "too_close_to_tell": 1}}, "PBE0-D3(BJ) against ωB97M-V": {"on_each_member's_sign": {"agree": 4, "disagree": 0}, "on_each_pair's_order": {"agree": 5, "disagree": 0, "too_close_to_tell": 1}, "mean_difference": -0.0175, "mean_absolute_difference_as_percent_of_the_mean_size": 1.5, "mean_absolute_difference_in_changes_between_members_as_percent_of_their_mean_size": 24.3}, "r²SCAN-D4 against ωB97M-V": {"on_each_member's_sign": {"agree": 4, "disagree": 0}, "on_each_pair's_order": {"agree": 5, "disagree": 0, "too_close_to_tell": 1}, "mean_difference": -0.0175, "mean_absolute_difference_as_percent_of_the_mean_size": 1.8, "mean_absolute_difference_in_changes_between_members_as_percent_of_their_mean_size": 29.7}, "B2GP-PLYP-D3(BJ) against ωB97M-V": {"on_each_member's_sign": {"agree": 4, "disagree": 0}, "on_each_pair's_order": {"agree": 6, "disagree": 0}, "mean_difference": 0.085, "mean_absolute_difference_as_percent_of_the_mean_size": 4.8, "mean_absolute_difference_in_changes_between_members_as_percent_of_their_mean_size": 12.6}, "CCSD(T) against ωB97M-V": {"on_each_member's_sign": {"agree": 4, "disagree": 0}, "on_each_pair's_order": {"agree": 5, "disagree": 0, "too_close_to_tell": 1}, "mean_difference": 0.0075, "mean_absolute_difference_as_percent_of_the_mean_size": 1.0, "mean_absolute_difference_in_changes_between_members_as_percent_of_their_mean_size": 15.3}}}, {"quantity": "the threshold at 0 K of dissociative ionisation, in eV", "methods_and_checks": ["A threshold is the least energy that an electron has to bring for the parts at rest, with no barrier or resonance calculated, and a negative one means that the step gives out energy. Single points in PySCF, in a triple-zeta basis with diffuse functions (quadruple zeta for CCSD(T)), on ωB97X-D3(BJ) structures, with a shared spin–orbit shift and, unless the value is vertical, zero-point energy. A member may never have been made. Each ion has the lowest form that any start reached. Other isomers weren't searched for, and may lie lower. The check that follows covers only the members that are marked as within it. On 16 measured thresholds of dissociative ionisation (of halomethanes, three hydrides and three carbonyls), ωB97M-V is off by a mean of 0.25 eV (2.1%), which passes the limit of 3% that was set beforehand, as do its trends."], "members": [{"member": "e⁻ + HfCl4 → HfCl3⁺ + Cl + 2 e⁻", "ωB97M-V": 13.0, "PBE0-D3(BJ)": 12.93, "r²SCAN-D4": 13.02, "B2GP-PLYP-D3(BJ)": 13.01, "CCSD(T)": 13.0}, {"member": "e⁻ + HfCl3(NH2) → HfCl2(NH2)⁺ + Cl + 2 e⁻", "ωB97M-V": 12.37, "PBE0-D3(BJ)": 12.3, "r²SCAN-D4": 12.38, "B2GP-PLYP-D3(BJ)": 12.38, "CCSD(T)": 12.37}, {"member": "e⁻ + HfCl2(NH2)2 → HfCl(NH2)2⁺ + Cl + 2 e⁻", "ωB97M-V": 11.82, "PBE0-D3(BJ)": 11.74, "r²SCAN-D4": 11.83, "B2GP-PLYP-D3(BJ)": 11.83, "CCSD(T)": 11.82}, {"member": "e⁻ + HfCl(NH2)3 → Hf(NH2)3⁺ + Cl + 2 e⁻", "ωB97M-V": 11.32, "PBE0-D3(BJ)": 11.22, "r²SCAN-D4": 11.3, "B2GP-PLYP-D3(BJ)": 11.32, "CCSD(T)": 11.33}], "agreement": {"margin": 0.05, "all methods": {"on_each_member's_sign": {"agree": 4, "disagree": 0}, "on_each_pair's_order": {"agree": 6, "disagree": 0}}, "PBE0-D3(BJ) against ωB97M-V": {"on_each_member's_sign": {"agree": 4, "disagree": 0}, "on_each_pair's_order": {"agree": 6, "disagree": 0}, "mean_difference": -0.08, "mean_absolute_difference_as_percent_of_the_mean_size": 0.7, "mean_absolute_difference_in_changes_between_members_as_percent_of_their_mean_size": 1.8}, "r²SCAN-D4 against ωB97M-V": {"on_each_member's_sign": {"agree": 4, "disagree": 0}, "on_each_pair's_order": {"agree": 6, "disagree": 0}, "mean_difference": 0.005, "mean_absolute_difference_as_percent_of_the_mean_size": 0.1, "mean_absolute_difference_in_changes_between_members_as_percent_of_their_mean_size": 2.1}, "B2GP-PLYP-D3(BJ) against ωB97M-V": {"on_each_member's_sign": {"agree": 4, "disagree": 0}, "on_each_pair's_order": {"agree": 6, "disagree": 0}, "mean_difference": 0.0075, "mean_absolute_difference_as_percent_of_the_mean_size": 0.1, "mean_absolute_difference_in_changes_between_members_as_percent_of_their_mean_size": 0.5}, "CCSD(T) against ωB97M-V": {"on_each_member's_sign": {"agree": 4, "disagree": 0}, "on_each_pair's_order": {"agree": 6, "disagree": 0}, "mean_difference": 0.0025, "mean_absolute_difference_as_percent_of_the_mean_size": 0.0, "mean_absolute_difference_in_changes_between_members_as_percent_of_their_mean_size": 0.5}}}, {"quantity": "the threshold at 0 K of dissociative attachment, with the electron on what remains, in eV", "methods_and_checks": ["A threshold is the least energy that an electron has to bring for the parts at rest, with no barrier or resonance calculated, and a negative one means that the step gives out energy. Single points in PySCF, in a triple-zeta basis with diffuse functions (quadruple zeta for CCSD(T)), on ωB97X-D3(BJ) structures, with a shared spin–orbit shift and, unless the value is vertical, zero-point energy. A member may never have been made. Each ion has the lowest form that any start reached. Other isomers weren't searched for, and may lie lower. Thresholds of attachment aren't checked against measurements."], "members": [{"member": "e⁻ + HfCl4 → HfCl3⁻ + Cl", "ωB97M-V": 3.89, "PBE0-D3(BJ)": 3.98, "r²SCAN-D4": 4.14, "B2GP-PLYP-D3(BJ)": 3.92, "CCSD(T)": 3.75}, {"member": "e⁻ + HfCl3(NH2) → HfCl2(NH2)⁻ + Cl", "ωB97M-V": 4.35, "PBE0-D3(BJ)": 4.39, "r²SCAN-D4": 4.53, "B2GP-PLYP-D3(BJ)": 4.33, "CCSD(T)": 4.15}, {"member": "e⁻ + HfCl2(NH2)2 → HfCl(NH2)2⁻ + Cl", "ωB97M-V": 4.86, "PBE0-D3(BJ)": 4.84, "r²SCAN-D4": 4.97, "B2GP-PLYP-D3(BJ)": 4.78, "CCSD(T)": 4.6}, {"member": "e⁻ + HfCl(NH2)3 → Hf(NH2)3⁻ + Cl", "ωB97M-V": 5.35, "PBE0-D3(BJ)": 5.27, "r²SCAN-D4": 5.39, "B2GP-PLYP-D3(BJ)": 5.23, "CCSD(T)": 5.05}], "agreement": {"margin": 0.05, "all methods": {"on_each_member's_sign": {"agree": 4, "disagree": 0}, "on_each_pair's_order": {"agree": 6, "disagree": 0}}, "PBE0-D3(BJ) against ωB97M-V": {"on_each_member's_sign": {"agree": 4, "disagree": 0}, "on_each_pair's_order": {"agree": 6, "disagree": 0}, "mean_difference": 0.0075, "mean_absolute_difference_as_percent_of_the_mean_size": 1.2, "mean_absolute_difference_in_changes_between_members_as_percent_of_their_mean_size": 11.7}, "r²SCAN-D4 against ωB97M-V": {"on_each_member's_sign": {"agree": 4, "disagree": 0}, "on_each_pair's_order": {"agree": 6, "disagree": 0}, "mean_difference": 0.145, "mean_absolute_difference_as_percent_of_the_mean_size": 3.1, "mean_absolute_difference_in_changes_between_members_as_percent_of_their_mean_size": 14.3}, "B2GP-PLYP-D3(BJ) against ωB97M-V": {"on_each_member's_sign": {"agree": 4, "disagree": 0}, "on_each_pair's_order": {"agree": 6, "disagree": 0}, "mean_difference": -0.0475, "mean_absolute_difference_as_percent_of_the_mean_size": 1.4, "mean_absolute_difference_in_changes_between_members_as_percent_of_their_mean_size": 10.4}, "CCSD(T) against ωB97M-V": {"on_each_member's_sign": {"agree": 4, "disagree": 0}, "on_each_pair's_order": {"agree": 6, "disagree": 0}, "mean_difference": -0.225, "mean_absolute_difference_as_percent_of_the_mean_size": 4.9, "mean_absolute_difference_in_changes_between_members_as_percent_of_their_mean_size": 11.0}}}]}